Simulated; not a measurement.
{"formula": "BaMgNiF6", "space_group": "P-31c", "property": "electronic permittivity and Born charges", "method": {"name": "HSE06 perturbation theory, with the ions held, on the structure from r²SCAN+U (U = 2.4 eV on Ni), in its magnetic order", "program": "dft", "known_error": "In our tests of HSE06 on 15 magnetic insulators, beside four in which it gave no value or didn't finish, the electronic permittivity was typically 6% from the measured one, and no crystal's mean error was much over 10%, except in two compounds of Eu, whose values were 20 and 51% too high."}, "notes": ["The indices and the reflectance, at normal incidence, hold well below the gap and above the vibrations, and the polarisability is by Clausius and Mossotti's relation. A single permittivity is a mean over directions, and the single index and the reflectance follow from the mean electronic permittivity. The principal indices are listed lowest first, and the birefringence is their spread.", "Tensors have x along a and y in the plane of a and b, and a Born tensor is that of the atom at its site's listed position, with a row for each direction of the field.", "The structure's stability wasn't tested in HSE06.", "The remaining notes are on the crystal's structure and ground state.", "In our tests on five chlorides and bromides, the gap in r²SCAN with a U was up to 1.5 eV too narrow. We have tested no fluoride, whose gap may be several eV too narrow.", "r²SCAN+U can choose the wrong magnetic order, or give one to a crystal that really has none."], "caution": "The crystal's structure or ground state is in some doubt; see the notes after the results.", "values": {"electronic_permittivity": 2.08, "refractive_index": 1.44, "principal_refractive_indices": [1.44, 1.44, 1.443], "birefringence": 0.003, "reflectance_below_the_gap": 0.033, "electronic_polarisability_Å3_per_formula_unit": 8.54, "electronic_permittivity_tensor": [[2.07, 0, 0], [0, 2.07, 0], [0, 0, 2.08]], "born_charges_e": [{"site": "Ba", "mean": 2.6, "tensor": [[2.45, -0.05, 0], [0.05, 2.45, 0], [0, 0, 2.9]]}, {"site": "Mg", "mean": 2.0, "tensor": [[2.11, 0, 0], [0, 2.11, 0], [0, 0, 1.79]]}, {"site": "Ni", "mean": 2.02, "tensor": [[2.09, 0, 0], [0, 2.09, 0], [0, 0, 1.9]]}, {"site": "F", "mean": -1.1, "tensor": [[-1.19, 0.01, 0.29], [0.01, -1.02, -0.25], [0.28, -0.25, -1.1]]}]}, "structure": {"cell": {"a": 5.296, "c": 11.162}, "sites": [["Ba", "2b", 0, 0, 0], ["Mg", "2c", "1/3", "2/3", 0.25], ["Ni", "2d", "2/3", "1/3", 0.25], ["F", "12i", 0.0032, 0.3791, 0.1502]], "relaxed_in": "r²SCAN+U (U = 2.4 eV on Ni)", "starting_structure": "a calculated one from the Alexandria database"}, "ground_state": {"method": "r²SCAN+U", "program": "dft", "energy_above_hull_meV_per_atom": 28, "magnetic_order": "ferromagnetic", "kind_of_order_is_decided_in_this_method": false}, "notes_on_the_results": {"notes": ["The remaining notes are on the crystal's structure and ground state.", "The magnetic order is undecided, since the lowest states are too close to rank with confidence."]}, "run_times": {"this_property": ["HSE06 single point (18 atoms, 12 k-points, spin-polarised): 24 s on 16 vCPUs (AMD EPYC).", "HSE06 DFPT permittivity and Born charges with their ground state (18 atoms, 12 k-points, further k-points of its own for the field's response, spin-polarised): 3.3 min on 16 vCPUs (AMD EPYC).", "Together these used 59 vCPU-minutes."]}}